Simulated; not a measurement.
{"formula": "CaPtGa3", "space_group": "I4mm", "property": "plasma frequency and Fermi velocity", "method": {"name": "r²SCAN", "program": "The DFT code and BoltzTraP2 26.3.1", "known_error": "In our tests on 28 metals, its plasma frequencies missed the measured ones by 13% in the median and were mostly too high, most of all in the magnets Fe and FeSn, at 1.7 and 2.6 times the measured."}, "notes": ["BoltzTraP2 interpolated the bands from 187 irreducible k-points. The sums over the Fermi surface are at 300 K, without spin–orbit coupling. The plasma frequency is Drude's, unscreened. All electrons are taken to have one mean free path λ, which isn't calculated. Correlations that make electrons heavier are left out."], "structure": {"cell": {"a": 4.23, "c": 10.789}, "sites": [["Ca", "2a", 0, 0, 0], ["Pt", "2a", 0, 0, 0.3777], ["Ga", "2a", 0, 0, 0.6051], ["Ga", "4b", 0, 0.5, 0.2515]], "relaxed_in": "r²SCAN", "starting_structure": "a calculated one from the Materials Project"}, "values": {"plasma_frequency_eV": 5.93, "rms_fermi_velocity_1e5_m_per_s": 8.35, "resistivity_times_mean_free_path_1e-16_ohm_m2": 12.2, "lowest_plasma_frequency_eV": 5.69, "highest_plasma_frequency_eV": 6.05, "resistivity_times_mean_free_path_along_best_axis_1e-16_ohm_m2": 11.3, "resistivity_times_mean_free_path_along_worst_axis_1e-16_ohm_m2": 14.6}, "ground_state": {"method": "r²SCAN", "program": "dft", "energy_above_hull_meV_per_atom": 27, "magnetic_order": "none"}, "notes_on_the_results": {"notes": ["The plasma frequency is 6.05 eV in the ab plane and 5.69 along c, with a root mean square of 5.93. On their own k-mesh, these sums have 0.37 states per eV and atom at the Fermi level.", "The resistivity times λ is 11.3 × 10⁻¹⁶ Ω m² in the ab plane and 14.6 along c, with a harmonic mean of 12.2.", "The remaining notes are on the crystal's structure and ground state.", "The crystal lies 27 meV per atom above another structure of this formula, one built by analogy with a form of EuPdGa₃, in space group Cmcm."]}, "run_times": {"this_property": ["r²SCAN single point with band energies, 3 runs (5 atoms, 512 k-points): from 13 s (bands at 89 k-points) to 29 s (bands at 320 k-points) on 4 vCPUs (AMD EPYC), summing to 61 s.", "BoltzTraP2, band interpolation and Boltzmann transport, 2 runs (5 atoms, 3 bands): 6 s (187 irreducible k-points) and 7 s (89 irreducible k-points) on 4 vCPUs (AMD EPYC).", "Together these used 4.9 vCPU-minutes."]}}